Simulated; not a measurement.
{"material": "amorphous Si₆₆Al₁₇B₁₇ oxynitride with 54% N", "nominal_atomic_percent": {"Al": 6.96, "B": 6.96, "N": 31.88, "O": 27.15, "Si": 27.04}, "how_its_cells_were_made": "The learned potential PET-MAD-S 1.6 cooled 6 melts of about 100 atoms (starting temperature 3700 to 4300 K) at 100 to 120 K/ps, with its pressure corrected to DFT's, to 45% of their starting temperature, and then to 300 K in a few ps. VASP, in r²SCAN+rVV10 without spin, then relaxed each glass's atoms and volume at 0 K. Springs kept the hot anions from pairing. So fast a quench leaves more disorder than a real glass has, and the composition may really crystallise or unmix.", "cell": "Number 6 of 6. One cell's values scatter about the glass's.", "atoms_in_the_cell": {"Al": 7, "B": 7, "N": 32, "O": 29, "Si": 28}, "structure": {"method": "A learned potential's quench, last relaxed in r²SCAN+rVV10 by our DFT code.", "cubic_cell_side_angstrom": 10.898, "positions_angstrom": {"Al": [[8.62, 2.44, 1.55], [0.03, 4.29, 2.19], [0.59, 7.75, 4.31], [10.6, 2.74, 5.7], [6.22, 4.09, 6.99], [10.03, 10.71, 4.86], [4.92, 2.95, 1.22]], "B": [[1.57, 8.46, 10.64], [0.48, 1.92, 0.46], [8.55, 8.75, 4.79], [6.66, 7.27, 5.75], [1.59, 10.86, 10.73], [3.76, 1.09, 10.27], [4.87, 10.03, 6.87]], "N": [[7.43, 7.87, 4.69], [0.79, 9.66, 10.61], [8.36, 2.23, 10.61], [5.79, 0.28, 6.94], [10.45, 2.95, 1.06], [2.64, 1.95, 3.24], [4.67, 9.71, 8.32], [9.85, 8.71, 5.55], [2.75, 8.29, 9.87], [9.45, 1.27, 5.68], [4.54, 4.59, 7.26], [4.38, 2.43, 5.55], [10.11, 6.18, 7.26], [2.17, 8.51, 4.78], [3.92, 1.55, 0.73], [5.65, 4.4, 0.47], [3.31, 5.52, 9.63], [2.76, 0.1, 9.94], [9.55, 3.47, 6.98], [4.85, 8.34, 3.27], [6.7, 10.9, 9.9], [4.17, 9.42, 5.82], [6.46, 10.33, 2.01], [9.73, 7.96, 0.21], [0.3, 3.37, 3.94], [3.46, 10.34, 2.73], [6.98, 2.63, 6.38], [1.34, 0.91, 0.95], [3.08, 4.29, 4.59], [1.36, 7.23, 0.51], [2.05, 4.83, 7.09], [0.74, 5.96, 4.82]], "O": [[7.81, 5.91, 0.44], [8.4, 1.16, 8.18], [7.78, 3.85, 2.1], [6.77, 7.49, 7.08], [6.44, 6.13, 2.61], [10.14, 8.85, 8.45], [4.21, 6.64, 0.69], [8.51, 9.97, 4.04], [6.35, 0.75, 4.37], [7.53, 5.09, 7.81], [5.68, 6.48, 5.17], [0.21, 2.04, 9.96], [10.14, 5.74, 1.71], [0.47, 0.39, 3.9], [10.86, 8.05, 2.75], [2.16, 9.58, 7.56], [9.67, 4.45, 9.46], [8.42, 1.16, 2.64], [3.45, 7.18, 7.24], [9.23, 10.56, 10.25], [8.24, 7.16, 9.15], [4.82, 9.46, 0.47], [1.04, 7.55, 6.87], [5.06, 3.07, 2.91], [4.63, 1.48, 9.26], [1.67, 4.91, 2.39], [1.37, 2.07, 5.77], [5.77, 6.32, 9.35], [7.12, 8.42, 0.2]], "Si": [[7.37, 0.15, 3.26], [3.09, 9.63, 8.9], [3.35, 5.68, 7.9], [3.87, 2.89, 3.96], [2.85, 6.82, 10.69], [4.83, 5.58, 10.49], [5.84, 1.51, 5.76], [10.16, 9.27, 10.07], [8.54, 2.05, 6.82], [3.39, 3.85, 6.21], [8.24, 7.33, 10.78], [6.42, 9.85, 0.32], [3.59, 9.23, 4.19], [10.78, 7.19, 1.39], [2.81, 0.89, 1.94], [6.98, 6.59, 8.38], [6.93, 5.05, 1.48], [10.31, 7.94, 7.13], [5.54, 0.24, 8.65], [4.86, 9.6, 2.1], [1.56, 4.72, 3.99], [8.2, 0.8, 9.73], [2.71, 8.48, 6.44], [1.22, 1.81, 4.15], [0.82, 5.89, 6.5], [6.04, 7.22, 3.71], [9.31, 4.82, 7.89], [9.82, 3.06, 10.28]]}}, "density": {"method": "The volume that VASP's r²SCAN+rVV10 gave after the learned potential's quench.", "known_error": "It was 4% from the measured density (root mean square) in 45 oxide glasses and dense films.", "g_per_cm3": 2.52}, "thermal_conductivity": {"method": "Calculated by the harmonic theory of Allen and Feldman, in r²SCAN+rVV10 without spin, by our plane-wave PAW DFT code. That relaxed the cell's atoms again at its volume, to 0.003 eV/Å, and found its force constants by perturbation theory, at 500 eV and Γ. They were interpolated to 4×4×4 wavevectors, with the long-ranged forces of the Born charges. A mode's diffusivity sums its couplings to the others by the heat flux, and we gave that sum's delta function a Gaussian's standard deviation of 1.7 meV, which is four spacings of the lower half of the modes. The modes have Bose–Einstein statistics, and the structure is frozen at every temperature. Anharmonicity, the long free paths of sound waves, any electrons' heat and a film's interfaces are left out.", "known_error": "It usually reads low, and it failed its check on films. For about 55 bulk oxide glasses at room temperature, it gave a median 0.8 of the measured value, and 0.65 to 1.1 for eight in ten. About a quarter of those were measured as diffusivities, which we multiplied by our own heat capacities. For 19 oxide and nitride films the median was 0.8 too, but that range was 0.5 to 1.6, and it predicted the changes between one laboratory's films no better than assuming none. In–Zn and In–Ga–Zn oxides read 0.45 to 0.75, and no oxide of Hf or Zr could be checked. Other temperatures are nearly unchecked, and the cold values can be much lower still, as Si₃N₄'s was at 100 K.", "at_300_k_w_per_m_k": 1.09, "along_x_y_and_z_at_300_k_w_per_m_k": [1.05, 1.03, 1.2], "by_temperature_w_per_m_k": {"100 K": 0.453, "150 K": 0.688, "200 K": 0.863, "250 K": 0.994, "300 K": 1.09, "400 K": 1.23, "500 K": 1.31, "600 K": 1.36}}, "dielectric_response": {"method": "Perturbation theory in r²SCAN+rVV10 by our DFT code, on a shifted 2×2×2 mesh, with the ions' part from the harmonic modes at Γ. One soft mode can dominate that part in a cell.", "known_error": "These weren't themselves checked against measurements. In 356 oxide cells both constants were a median 2% above those of a method in VASP, whose static constant erred by about 25% against measured oxides. That one was 1.6 to 1.8 times too high for five of nine films with much La or Zr, and only 0.4 to 0.6 of the four highest measured constants, those of Nb₂O₅, SrTa₂O₆, LaLuO₃ and a bismuth borate.", "electronic_dielectric_constant": 3.0, "static_dielectric_constant": 5.91, "mean_born_charges_e": {"Al": 2.62, "B": 1.91, "N": -2.13, "O": -1.82, "Si": 3.18}}, "run_times": ["r²SCAN+rVV10 relaxation, perturbation theory with a field and Allen–Feldman sums in our DFT code (103 atoms): 374 s on 16 vCPUs (AMD EPYC)."]}